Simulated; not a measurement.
{"material": "amorphous SiO₂/largely crystalline HfO₂ with an oxide layer of 75% Ca and 25% Ti", "family": "dipole layers between amorphous silica and largely crystalline hafnia", "design": {"dopant": "Ti", "codopant": "Ca", "share": 75}, "added_cations_1e14_per_cm2": {"Ca": 5.44, "Ti": 1.81}, "method": "Learned potentials made this structure. NEP89 quenched the two films, and PET-MAD relaxed them, and then, with every mass set to 25 u, melted the middle of the stack at 5000 K, held it at 3200 K for 4.5 ps, cooled it to 1400 K in 9 ps and then to 100 K, and relaxed it. r²SCAN at 500 eV (PAW, Γ point, dipole correction) then relaxed it for up to 12 steps, towards 0.12 eV/Å. Atoms tagged 0 stayed where the potentials put them, and those tagged 2 moved as one body. The undoped stacks' and crystalline oxides' values were calculated beforehand in the DFT code, with the same PAW files. A threshold shift is the vacuum step of a blank, which is the same stack with a layer of HfO₂, less this stack's.", "check_against_measurements": "This method missed its check: for six elements, differences between mean shifts were 0.32 V off, where 0.25 was allowed and predicting no change gives 0.44. That supports a large change's direction, and not its size. The other quantities are unchecked. No measured shift was compared for Ca. Measured with Ti alone, in other stacks: about +0.25 V for 1 nm of its oxide (Maeng et al., Applied Physics Letters 96, 082905, 2010).", "limits": "There is no silicon channel, gate metal or fixed charge, and the layer was put at the interface by hand. The potentials have no explicit long-range electrostatics. PET-MAD's energies favour large dipoles more than r²SCAN's do, so it probably exaggerates differences between layers. The slab's free faces can set its gap. The melt's height is fixed by an assumed volume for each oxide, which the added thickness mostly repeats.", "note": "This is one small glass. Its step scatters from glass to glass by 0.6 to 1.2 V, depending on the layer, so only the mean of many is a prediction. A state's shares are as the DFT code divides it among the atoms, and another division would give other shares.", "zero_of_the_shifts": "The blank only adds HfO₂ to HfO₂, which should shift nothing, yet its vacuum step lies 0.26 ± 0.05 V from that of the stack with no layer, for an unknown cause. So the zero of these shifts is unsure by about that much, and those from the blank were mostly more negative than the measured ones.", "threshold_shift_of_all_cells_V": {"mean": -0.563, "standard_error": 0.072, "cells": 128, "mean_from_the_stack_with_no_layer": -0.298}, "r2SCAN": {"vacuum_step_hafnia_less_silica_eV": -0.799, "slab_gap_eV": 3.229, "highest_filled_state_shares": {"O": 0.94, "Si": 0.0, "Hf": 0.05, "Ti": 0.0, "Ca": 0.01}, "lowest_empty_state_shares": {"O": 0.18, "Si": 0.01, "Hf": 0.01, "Ti": 0.79, "Ca": 0.0}, "threshold_shift_V": -0.615, "largest_force_left_eV_per_angstrom": 0.273, "dopants": {"Ca": {"effective_coordination_number": 4.76, "oxygen_bond_angstrom": 2.342, "share_of_its_oxygens_on_Si": 0.31, "share_of_its_oxygens_on_Hf": 0.73}, "Ti": {"effective_coordination_number": 3.96, "oxygen_bond_angstrom": 1.854, "share_of_its_oxygens_on_Si": 0.38, "share_of_its_oxygens_on_Hf": 0.62}}, "Si_O_Si_bridges": 42, "oxygens_on_one_Si": 12, "O_O_bonds": 0}, "structure_from_the_learned_potentials": {"cell_angstrom": [10.5, 10.5, 29.0], "elements": "O O O O O Si Si O Si Si Si O Si Si O O O Si O Si Si O O Si Si Si O O O O O Si O O O O O O O O Si O O O Si O O O O O O O O Si O O O Si Si O Si Si Si O Si O Si O O O O O Hf O O O Hf O Hf O O O O O O O Hf O O O Hf Hf O O O O Hf O O O O O O Hf Hf O Hf O Hf O O Hf O O Hf Hf O O Hf O Hf O Hf O Hf O Hf O O Hf O Hf O O Hf O O O O O O O Hf Hf Ti O O Ca O O Ca O Ca O O Ti Ca O O Ca Ca O", "tags": "101011000000111100101101001100010011001110100001010111001011010010110110211222221212112212212221212111111112222111222112211211122212121221211211111111111111111111", "positions_angstrom": [[9.719, 7.395, 10.612], [6.463, 9.793, 5.435], [8.634, 6.121, 12.63], [7.145, 3.904, 5.815], [6.976, 3.943, 12.605], [9.278, 0.818, 9.165], [5.062, 9.721, 6.273], [4.737, 3.018, 6.359], [2.286, 0.317, 6.352], [1.471, 7.931, 7.621], [6.609, 5.971, 8.708], [3.157, 4.156, 8.089], [2.204, 5.861, 11.956], [9.692, 5.972, 11.388], [1.254, 8.142, 9.2], [2.893, 4.956, 13.074], [5.326, 6.929, 8.333], [5.747, 4.28, 6.55], [2.578, 7.42, 12.528], [3.699, 2.698, 7.548], [0.17, 8.67, 10.256], [5.084, 3.798, 10.819], [3.79, 0.089, 5.716], [6.109, 4.854, 11.566], [8.681, 3.822, 6.383], [6.807, 9.943, 8.702], [9.74, 9.925, 9.866], [3.73, 9.309, 11.096], [4.597, 8.189, 6.163], [6.177, 4.528, 8.101], [0.676, 4.201, 8.727], [4.275, 2.509, 10.293], [8.748, 3.639, 8.003], [8.982, 10.395, 5.495], [0.593, 5.761, 12.172], [6.778, 5.724, 10.306], [1.889, 9.407, 7.064], [8.011, 6.479, 7.987], [9.77, 2.178, 9.906], [7.661, 0.796, 9.055], [2.186, 4.23, 9.399], [4.516, 2.015, 8.767], [2.15, 2.355, 14.661], [9.978, 0.842, 7.712], [9.97, 1.032, 6.096], [5.452, 10.163, 7.812], [8.366, 7.775, 5.672], [2.67, 2.937, 10.316], [2.732, 6.909, 7.369], [1.026, 9.218, 11.503], [0.962, 0.732, 5.488], [2.599, 10.171, 13.311], [4.832, 1.259, 11.19], [2.512, 9.085, 12.153], [9.45, 2.54, 5.736], [2.49, 1.681, 7.226], [5.398, 5.955, 12.51], [7.912, 9.303, 6.014], [5.121, 10.118, 11.288], [6.184, 9.539, 10.176], [9.066, 6.73, 6.727], [8.516, 7.553, 13.415], [4.341, 6.862, 7.024], [4.889, 5.607, 6.119], [7.396, 0.688, 16.073], [9.337, 5.275, 6.045], [9.736, 3.674, 9.282], [5.579, 10.11, 12.857], [0.046, 7.358, 7.057], [2.428, 5.535, 10.37], [9.334, 4.713, 10.464], [7.828, 9.237, 7.647], [9.582, 9.327, 22.025], [9.368, 3.658, 17.786], [6.958, 2.261, 19.342], [0.195, 0.577, 21.746], [6.913, 7.576, 23.116], [5.762, 2.327, 23.556], [4.323, 2.325, 22.036], [2.954, 9.318, 23.498], [6.378, 7.558, 17.713], [0.51, 5.827, 23.562], [9.475, 2.164, 19.852], [5.763, 5.83, 23.556], [1.678, 2.495, 19.535], [6.481, 9.801, 19.224], [6.914, 4.077, 23.122], [2.953, 5.822, 23.51], [1.19, 7.938, 18.163], [0.195, 4.075, 21.749], [9.579, 2.327, 22.028], [2.706, 7.331, 19.45], [2.917, 0.575, 21.551], [5.442, 4.075, 21.74], [2.954, 2.317, 23.515], [2.793, 5.828, 15.518], [9.581, 5.827, 22.024], [3.473, 0.03, 17.638], [0.51, 2.324, 23.565], [6.692, 4.771, 18.259], [4.166, 2.324, 19.8], [1.644, 5.64, 19.472], [7.942, 10.453, 14.689], [1.607, 9.694, 17.298], [1.71, 4.162, 15.459], [0.069, 5.218, 15.321], [6.3, 8.95, 14.363], [5.444, 7.573, 21.73], [4.325, 5.823, 22.035], [2.92, 7.563, 21.55], [8.201, 2.331, 23.494], [5.22, 5.878, 17.527], [3.817, 9.286, 19.839], [4.195, 5.85, 19.821], [1.662, 7.572, 23.135], [1.66, 4.072, 23.141], [8.17, 4.077, 21.537], [9.151, 5.727, 19.765], [4.336, 6.083, 14.209], [8.17, 0.581, 21.536], [6.911, 0.578, 23.119], [3.848, 7.536, 17.78], [2.886, 0.768, 19.544], [8.201, 9.328, 23.486], [2.904, 4.094, 19.317], [9.215, 9.441, 19.919], [8.055, 0.524, 19.446], [2.918, 4.065, 21.557], [0.511, 9.325, 23.563], [4.327, 9.323, 22.028], [1.455, 3.752, 17.388], [1.662, 0.573, 23.137], [4.658, 7.969, 14.631], [0.198, 7.578, 21.741], [8.166, 3.917, 19.359], [5.762, 9.327, 23.549], [8.202, 5.831, 23.488], [1.042, 0.239, 18.927], [8.172, 7.575, 21.534], [7.56, 7.248, 14.698], [4.028, 4.219, 17.677], [5.44, 0.577, 21.734], [0.254, 2.18, 18.124], [5.149, 9.147, 17.969], [9.058, 10.273, 13.12], [5.597, 5.334, 15.569], [0.769, 0.985, 16.507], [5.585, 2.663, 17.714], [8.261, 0.864, 12.116], [7.661, 8.726, 12.704], [0.072, 5.658, 17.925], [1.51, 9.302, 15.405], [7.942, 7.687, 19.376], [6.793, 2.12, 15.634], [6.107, 10.068, 16.239], [1.499, 0.639, 14.592], [1.102, 7.254, 14.643], [8.359, 0.66, 17.362], [9.908, 8.295, 13.652], [6.507, 1.818, 13.076], [7.681, 4.859, 14.642], [10.499, 0.738, 13.674]]}, "structure_after_r2SCAN": {"cell_angstrom": [10.5, 10.5, 29.0], "elements": "O O O O O Si Si O Si Si Si O Si Si O O O Si O Si Si O O Si Si Si O O O O O Si O O O O O O O O Si O O O Si O O O O O O O O Si O O O Si Si O Si Si Si O Si O Si O O O O O Hf O O O Hf O Hf O O O O O O O Hf O O O Hf Hf O O O O Hf O O O O O O Hf Hf O Hf O Hf O O Hf O O Hf Hf O O Hf O Hf O Hf O Hf O Hf O O Hf O Hf O O Hf O O O O O O O Hf Hf Ti O O Ca O O Ca O Ca O O Ti Ca O O Ca Ca O", "tags": "101011000000111100101101001100010011001110100001010111001011010010110110211222221212112212212221212111111112222111222112211211122212121221211211111111111111111111", "positions_angstrom": [[9.596, 7.407, 10.499], [6.463, 9.793, 5.435], [8.572, 6.076, 12.558], [7.145, 3.904, 5.815], [6.873, 3.978, 12.663], [9.265, 0.827, 9.162], [5.062, 9.721, 6.273], [4.737, 3.018, 6.359], [2.286, 0.317, 6.352], [1.471, 7.931, 7.621], [6.609, 5.971, 8.708], [3.157, 4.156, 8.089], [2.161, 5.889, 11.866], [9.614, 6.008, 11.326], [1.231, 8.142, 9.188], [2.77, 4.922, 12.977], [5.326, 6.929, 8.333], [5.747, 4.28, 6.55], [2.628, 7.405, 12.477], [3.699, 2.698, 7.548], [0.114, 8.643, 10.223], [5.105, 3.731, 10.815], [3.79, 0.089, 5.716], [6.086, 4.85, 11.544], [8.681, 3.822, 6.383], [6.807, 9.943, 8.702], [9.738, 9.941, 9.858], [3.678, 9.232, 10.935], [4.597, 8.189, 6.163], [6.177, 4.528, 8.101], [0.676, 4.201, 8.727], [4.248, 2.487, 10.284], [8.748, 3.639, 8.003], [8.982, 10.395, 5.495], [0.555, 5.909, 12.069], [6.808, 5.68, 10.287], [1.889, 9.407, 7.064], [8.011, 6.479, 7.987], [9.767, 2.179, 9.904], [7.65, 0.81, 9.026], [2.18, 4.222, 9.384], [4.516, 2.015, 8.767], [2.064, 2.312, 14.575], [9.978, 0.842, 7.712], [9.97, 1.032, 6.096], [5.452, 10.163, 7.812], [8.366, 7.775, 5.672], [2.653, 2.937, 10.309], [2.732, 6.909, 7.369], [0.971, 9.074, 11.505], [0.962, 0.732, 5.488], [2.614, 10.291, 13.06], [4.751, 1.193, 11.135], [2.499, 9.063, 12.054], [9.45, 2.54, 5.736], [2.49, 1.681, 7.226], [5.251, 6.005, 12.286], [7.912, 9.303, 6.014], [5.053, 10.052, 11.21], [6.181, 9.509, 10.148], [9.066, 6.73, 6.727], [8.364, 7.447, 13.401], [4.341, 6.862, 7.024], [4.889, 5.607, 6.119], [7.164, 0.68, 15.853], [9.337, 5.275, 6.045], [9.737, 3.671, 9.275], [5.461, 10.033, 12.777], [0.046, 7.358, 7.057], [2.427, 5.554, 10.298], [9.328, 4.709, 10.436], [7.828, 9.237, 7.647], [8.955, 9.113, 21.584], [8.669, 3.496, 17.232], [6.354, 1.978, 18.775], [-0.432, 0.364, 21.304], [6.287, 7.363, 22.675], [5.135, 2.113, 23.114], [3.696, 2.112, 21.594], [2.327, 9.105, 23.057], [5.743, 7.336, 17.344], [-0.117, 5.614, 23.12], [8.847, 2.012, 19.418], [5.136, 5.617, 23.114], [0.999, 2.228, 19.222], [5.953, 9.552, 18.877], [6.287, 3.864, 22.68], [2.326, 5.608, 23.068], [0.614, 7.717, 17.586], [-0.431, 3.862, 21.308], [8.952, 2.114, 21.587], [2.06, 7.15, 19.016], [2.29, 0.362, 21.109], [4.816, 3.862, 21.298], [2.327, 2.104, 23.073], [2.779, 5.845, 15.42], [8.954, 5.614, 21.583], [3.033, -0.06, 17.241], [-0.116, 2.111, 23.124], [5.927, 4.527, 17.934], [3.524, 2.18, 19.354], [0.989, 5.474, 19.082], [7.786, 10.447, 14.522], [1.192, 9.495, 16.841], [1.744, 4.075, 15.468], [0.096, 5.13, 15.184], [6.181, 8.885, 14.274], [4.817, 7.36, 21.289], [3.698, 5.61, 21.594], [2.293, 7.35, 21.108], [7.574, 2.117, 23.052], [4.51, 5.723, 17.165], [3.226, 9.108, 19.422], [3.528, 5.645, 19.29], [1.035, 7.359, 22.693], [1.034, 3.858, 22.7], [7.543, 3.863, 21.095], [8.504, 5.492, 19.294], [4.232, 6.086, 13.992], [7.543, 0.368, 21.095], [6.284, 0.364, 22.678], [3.221, 7.489, 17.402], [2.288, 0.584, 19.125], [7.574, 9.114, 23.045], [2.15, 3.847, 18.907], [8.661, 9.212, 19.486], [7.499, 0.303, 19.066], [2.291, 3.851, 21.116], [-0.116, 9.111, 23.121], [3.7, 9.11, 21.586], [0.824, 3.517, 17.188], [1.036, 0.36, 22.696], [4.537, 7.944, 14.582], [-0.429, 7.364, 21.299], [7.506, 3.71, 18.878], [5.136, 9.113, 23.107], [7.575, 5.617, 23.047], [0.498, 0.004, 18.448], [7.545, 7.361, 21.092], [7.417, 7.155, 14.689], [3.262, 3.965, 17.13], [4.814, 0.364, 21.292], [-0.395, 1.921, 17.691], [4.616, 8.994, 17.598], [8.907, 10.194, 12.973], [5.324, 5.124, 15.316], [0.381, 0.793, 16.067], [4.875, 2.414, 17.288], [8.059, 0.737, 11.947], [7.504, 8.591, 12.636], [-0.525, 5.479, 17.477], [1.426, 9.238, 14.946], [7.372, 7.475, 18.93], [6.541, 2.093, 15.386], [5.897, 10.074, 16.066], [1.364, 0.621, 14.296], [0.961, 7.096, 14.467], [8.211, 0.628, 17.081], [9.721, 8.258, 13.642], [6.365, 1.805, 12.903], [7.444, 4.466, 14.93], [10.393, 0.699, 13.3]]}, "run_times": ["melt and quench of 2 cells with the learned potential PET-MAD, 64 runs (162 atoms): 3,599 to 6,695 s each on 4 vCPUs (AMD EPYC, Intel Xeon).", "r²SCAN relaxation, 128 runs (162 atoms): 122 to 796 s each on 16 vCPUs (AMD EPYC, Intel Xeon).", "HSE06 single point, 4 runs (162 atoms): 448 to 781 s each on 16 vCPUs (AMD EPYC, Intel Xeon)."]}